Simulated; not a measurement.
{"formula": "Y3Ir3Al", "space_group": "Cmcm", "property": "Mössbauer parameters", "of": {"nucleus": "193Ir"}, "method": {"name": "r²SCAN", "program": "dft", "known_error": "These runs use's own PAW data, which differ from the ground state's."}, "notes": ["Spin–orbit coupling is left out, which can move the gradients at and beside Ir. In our tests it moved some heavy elements' by next to nothing, and Bi's in Bi₂Se₃ by over half."], "values": {"sites": {"Ir1": {"isomer_shift_mm_per_s": 1.95, "quadrupole_splitting_mm_per_s": -4.77, "Vzz_1e21_V_per_m2": -29.7, "asymmetry": 0.49, "Vzz_axis": "along c"}, "Ir2": {"isomer_shift_mm_per_s": 1.44, "quadrupole_splitting_mm_per_s": -5.07, "Vzz_1e21_V_per_m2": -30.4, "asymmetry": 0.71, "Vzz_axis": "towards a neighbouring Ir"}}, "mean_isomer_shift_mm_per_s": 1.61}, "structure": {"cell": {"a": 4.09, "b": 10.282, "c": 13.738}, "sites": [["Y", "4c", 0, 0.0137, 0.25], ["Y", "8f", 0, 0.2949, 0.106], ["Ir", "4c", 0, 0.7285, 0.25], ["Ir", "8f", 0, 0.4154, 0.5878], ["Al", "4a", 0, 0, 0]], "relaxed_in": "r²SCAN", "starting_structure": "a calculated one from the Alexandria database"}, "ground_state": {"method": "r²SCAN", "program": "dft", "energy_above_hull_meV_per_atom": 4, "magnetic_order": "none"}, "notes_on_the_results": {"notes": ["The parameters are for atoms at rest. Velocities are for the γ ray of 73 keV. The splitting has the sign of eQVzz, for the ground level's tabulated quadrupole moment Q of +751 mb (Stone, IAEA, INDC(NDS)-0833, 2021). A site's number counts its element's sites in the structure's order.", "By Löwdin's projections in the DFT code, Ir1's d orbitals hold 8.13 electrons, and dxy + dx²−y² − (dxz + dyz)/2 − dz² is +0.13, with z along the axis of Vzz; Ir2's d orbitals hold 8.20 electrons, and dxy + dx²−y² − (dxz + dyz)/2 − dz² is +0.13, with z along the axis of Vzz. These counts move charge from anions to cations, so they compare only between sites with like neighbours, and to about 0.03 electron. A positive imbalance makes Vzz more positive, but uneven p orbitals, which aren't counted, often outweigh it.", "The isomer shift is against Ir metal, from the density at the nucleus by a straight line that is fitted to the measured shifts of 7 sites. So few sites make the known error itself unsure, and five of them are complex ions, which we calculated in salts of our own choice."]}, "run_times": {"this_property": ["r²SCAN single point with electric field gradients (14 atoms, 768 k-points): 63 s on 4 vCPUs (Intel Xeon).", "r²SCAN single point with electric field gradients on a coarser k-mesh as a check (14 atoms, 324 k-points): 33 s on 4 vCPUs (Intel Xeon).", "r²SCAN single point (14 atoms, 300 k-points): 19 s on 16 vCPUs (AMD EPYC).", "Together these used 11 vCPU-minutes."]}}